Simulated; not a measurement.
{"step": "RhH(PF3)4* → Rh(PF3)4* + H*", "covered_by": "NH*, 9 in the cell, or 5.7 a nm²", "face": "Rh(111)", "about": "Part of a network of reactions for the thermal atomic layer deposition of Rh on itself. The slab was cut from the crystal at rev-vdW-DF2's lattice (a = 3.811 Å), and is 6.6 Å thick, with its lowest 50% of atoms held. In rev-vdW-DF2's tests of this slab with Cl, CO and an adatom, a finer k-mesh than the energies' moved an energy of adsorption by up to 0.01 eV (0.6%), a wider cell (where the site was the same) by 0.04 eV (2.1%), and more held layers by 0.06 eV (3.0%), where the percentages are of those energies' mean size. The clean slab has no moment in rev-vdW-DF2, but r²SCAN+rVV10 has a magnetic state that is 3 meV an atom lower, which isn't used.", "method": "Plane-wave PAW DFT in our DFT code. rev-vdW-DF2 made the structures and vibrations, from starts that learned potentials proposed, and r²SCAN+rVV10, optB88-vdW and RPBE are single points on those structures. optB88-vdW is close kin to rev-vdW-DF2, so their agreement shows little. RPBE has no dispersion, so it binds large fragments too weakly, to the slab and to each other. A star marks what is adsorbed. Energies are electronic, with no zero-point energy unless they say so. PET-MAD ran with D3 dispersion. The slab is Rh100, with its lowest 50 atoms held, in a cell of 1.57 nm² by 25 Å, with a dipole correction. Its k-mesh is 2×2 shifted for structures and 3×3 for energies, which are extrapolated from a Gaussian smearing of 0.2 eV. Each energy had a search for lower electronic states. rev-vdW-DF2's also tested for a magnet, and the other methods have spin only where it found one. In a bond or a structure the slab's atoms are marked (s) and the layer's (l), and z is from the slab's highest atom under the layer alone. Atoms count as bonded within 1.22 times the sum of their covalent radii plus 0.1 Å, and hollows of different stacking aren't told apart. Wavenumbers are with the slab held still, so by the reduced mass the stretch of a bond to one of its atoms is too low, by up to about half where that atom is much the lighter. The layer is held still too, so the stretch of a heavy atom's bond to one of its light atoms can be several times too low. The layer's copies are spectators, and whatever the equation names is added to them. Every structure has that same count, which stay whole on the slab but are arranged anew, and its energy is taken against the layer alone, as its own search arranged it, which needn't be the lowest way. What is added can squeeze the spectators into the rest of a small cell, which can cost more than on a wide face at this coverage. Only a metal atom that is added, bare or in a complex, may bond to spectators, and not if one of its ligands is their like. Any other bond to one counts as another species, and so as another step. Whether such a layer would form, or last at a process's temperature, isn't tested here. Each reactant and product is at its lowest found, in a cell of its own with the whole layer. But RhH(PF3)4* was sought by landing the free molecule, so a lower form may lie behind a barrier. A path may pass through such a form, and the values still count from the given one.", "the_layer_alone_in_rev-vdW-DF2": {"copies_by_their_bonds": {"N to 3 Rh": 9}}, "search": "The learned potential PET-MAD began 18 scans and 40 guesses with the bonds half made, tried tops in 64 further arrangements of the spectators, and refined the lowest. DFT tried 3 of its lowest paths, and a lower one may exist. Moves between sites, of the spectators too, are taken to be faster than the step.", "known_errors": ["Against 15 barriers of small molecules on Ru, Rh, Ir and NiAl, derived from measurements (three are those of functionals that match molecular beams, one of them RPBE), the mean absolute error was 0.41 eV (46% of the mean size) in rev-vdW-DF2, 0.50 (55%) in r²SCAN+rVV10, 0.35 (39%) in optB88-vdW and 0.16 (18%) in RPBE. On average rev-vdW-DF2 put the 7 from the gas 0.56 eV (77%) too low, the 5 splittings on the surface 0.29 eV (31%) too low and the 3 recombinations 0.28 eV (22%) too high. In rev-vdW-DF2, 29 differences between them of over 0.2 eV (0.87 on average) were 58% off, and 86% had the right sign. So rev-vdW-DF2 missed our pass mark (0.2 eV and 25%, with differences under 50% off and 85% right in sign). RPBE met it. Trends between faces are barely tested. No measured case had a halogen, a precursor or a large ligand, or was on Mo or a silicide.", "In all 26 whole reactions that were checked against tabulated enthalpies (of metal halides, carbonyls and RuO₄), all four methods put the way from the gaseous precursor to the film too far uphill, by a mean 1.6 to 1.9 eV a molecule (47% to 57% of the mean size). Their spread doesn't show this error, and how it's shared among the steps is unknown.", "That check is of clean faces. Among spectators only two values were checked, water's binding among O on Ru and CO's barrier to burning among O on Rh (with 0.44 of a layer, against the measured 0.5), and the mean absolute error was 0.18 eV (20% of the mean size) in rev-vdW-DF2, 0.33 (37%) in r²SCAN+rVV10, 0.18 (21%) in optB88-vdW and 0.27 (30%) in RPBE. These are too few for a pass.", "A lower arrangement may exist. A fragment that is no step's reactant has seldom had such a start.", "Of 161 random states and tops on covered faces, a search twice as long from another seed found one lower by over 0.1 eV for 29 (18%), by 1.12 eV at most, and only a higher one for 25. It found one for 1 of the 2 that had none.", "In 14 random cases with no spin in the narrower cells, VASP's r²SCAN+rVV10 gave the saddles' heights over their two ends within 0.008 eV of this program's on average (1.0% of their mean size), and 0.04 eV at worst."], "outcome": "The top is a saddle that was converged on DFT's forces, with a negative curvature along its mode. DFT relaxations from its two sides gave the structures before and after it. Those could stop at 0.05 eV/Å, so either may be a shelf and no true minimum.", "top_above_the_reactants_eV": {"covered": {"rev-vdW-DF2": 0.08, "r²SCAN+rVV10": 0.08, "optB88-vdW": 0.1, "RPBE": 0.12, "range": "0.04 eV, of values near zero (0.02 eV without RPBE)"}}, "top_above_the_free_molecule_eV": {"covered": {"rev-vdW-DF2": -0.97, "r²SCAN+rVV10": -1.96, "optB88-vdW": -1.04, "RPBE": 2.1, "range": "4.06 eV, 268% of their mean size (0.99 eV without RPBE)", "signs": "differ, but only by RPBE's"}, "clean": {"rev-vdW-DF2": -1.82, "r²SCAN+rVV10": -2.88, "optB88-vdW": -1.85, "RPBE": 0.84}}, "rise_of_the_top_from_the_clean_face_eV": {"rev-vdW-DF2": 0.85, "r²SCAN+rVV10": 0.92, "optB88-vdW": 0.81, "RPBE": 1.26, "range": "0.45 eV, 47% of their mean size (0.11 eV without RPBE)", "signs": "agree"}, "rates": {"about": "By transition-state theory, at kT/h over the highest in free energy of the top and the two sides, with no tunnelling, diffusion or count of equivalent paths. Where two fragments meet, a constant is per site, and is to be multiplied by both coverages. The adsorbate's atoms vibrate harmonically on a rigid slab, with imaginary modes and those under 50 cm⁻¹ raised to that, which understates the entropy of what is loosely bound. They leave out the layer's own vibrations and the entropy of its arrangements. The products apart have no energy here, so no rise to them is counted.", "°C": [200, 300, 400], "forward": {"rev-vdW-DF2_zero_point_change_to_the_top_eV": -0.04, "rev-vdW-DF2_prefactor_over_the_top_at_300_°C_per_s": "6.8e+12", "log10_rate_constant_per_s": {"rev-vdW-DF2": [12.3, 12.5, 12.6], "r²SCAN+rVV10": [12.4, 12.5, 12.6], "optB88-vdW": [12.2, 12.4, 12.5], "RPBE": [11.9, 12.1, 12.3], "range": [0.5, 0.4, 0.3], "range_without_RPBE": [0.2, 0.1, 0.1]}}, "from_the_gas": {"about": "Of an ideal gas that is trapped at every collision, and then either leaves or takes this step, on 15 sites a nm². It assumes a free way to where the path begins, which may be a ready hole in the layer, so the real chance may be orders of magnitude lower.", "collisions_per_site_and_s_at_10_Pa": [3800.0, 3400.0, 3200.0], "log10_chance_per_collision_if_the_way_in_is_free": {"rev-vdW-DF2": [0.0, 0.0, -0.4], "r²SCAN+rVV10": [0.0, 0.0, 0.0], "optB88-vdW": [0.0, 0.0, -0.1], "RPBE": [-30.0, -26.0, -23.1], "range": [30.0, 26.0, 23.1], "range_without_RPBE": [0.0, 0.0, 0.4]}}}, "in_rev-vdW-DF2": {"apart": {"RhH(PF3)4*": "Rh to 3 Rh; P to 1 Rh (×3); F to 1 Rh; H to 3 Rh"}, "along_the_path": {"before": {"eV_against_the_top_on_the_structures_mesh": -0.09, "parting_Rh1–H18_Å": 1.85, "bonded": "Rh to 3 Rh; P to 1 Rh (×3); F to 1 Rh; H to 3 Rh"}, "top": {"eV_against_the_top_on_the_structures_mesh": 0.0, "parting_Rh1–H18_Å": 2.32, "bonded": "Rh to 3 Rh; P to 1 Rh (×3); F to 1 Rh (×2); H to 3 Rh"}, "after": {"eV_against_the_top_on_the_structures_mesh": -0.2, "parting_Rh1–H18_Å": 3.45, "bonded": "Rh to 3 Rh; F to 1 Rh (×3); P to 1 Rh (×3); H to 2 Rh"}}, "at_the_top": {"bonds_to_the_slab_Å": {"Rh1–Rh(s)": [2.8, 2.81, 2.81], "P7–Rh(s)": [2.26], "F10–Rh(s)": [2.38], "P11–Rh(s)": [2.27], "P15–Rh(s)": [2.26], "F17–Rh(s)": [2.39], "H18–Rh(s)": [1.72, 1.73, 1.73]}, "own_bonds_Å": {"Rh1–P3": 2.19, "F2–P3": 1.58, "P3–F4": 1.58, "P3–F5": 1.58, "Rh1–P7": 2.42, "F6–P7": 1.68, "P7–F8": 1.61, "P7–F9": 1.61, "Rh1–P11": 2.37, "F10–P11": 1.71, "P11–F12": 1.61, "P11–F13": 1.62, "Rh1–P15": 2.4, "F14–P15": 1.61, "P15–F16": 1.62, "P15–F17": 1.69}, "bader_charge_e": -0.84, "bader_charges_e": {"Rh1": -0.11, "F2": -0.79, "P3": 2.44, "F4": -0.79, "F5": -0.79, "F6": -0.79, "P7": 2.18, "F8": -0.8, "F9": -0.8, "F10": -0.78, "P11": 2.13, "F12": -0.8, "F13": -0.8, "F14": -0.8, "P15": 2.16, "F16": -0.8, "F17": -0.78}, "work_function_eV": {"the_layer_alone": 3.68, "with_it": 4.83}, "wavenumbers_cm-1": "494i 33 48 50 59 64 68 90 92 105 113 116 120 149 150 158 162 168 169 174 175 189 205 208 212 230 236 266 309 313 319 363 364 393 395 399 490 490 491 504 509 536 558 704 709 726 735 746 755 826 827 831 1389 1436", "to_the_nearest_spectators_Å": ["F13–H(l) 2.28", "F14–H(l) 2.46", "F16–H(l) 2.46"], "structure_Å": "Rh1 0.00 0.00 2.38; F2 -1.19 -0.67 5.36; P3 0.02 -0.02 4.57; F4 0.07 1.34 5.38; F5 1.18 -0.75 5.35; F6 3.95 1.06 2.16; P7 2.32 0.67 2.29; F8 2.20 1.81 3.42; F9 2.78 -0.62 3.13; F10 -2.84 2.90 2.12; P11 -1.70 1.64 2.30; F12 -2.71 0.98 3.38; F13 -0.88 2.68 3.22; F14 -1.97 -2.08 3.14; P15 -0.62 -2.31 2.28; F16 0.43 -2.80 3.41; F17 -1.10 -3.92 2.14; H18 0.02 -0.01 0.06; Rh(s) 1.54 0.82 0.17; Rh(s) -0.09 -1.72 0.17; Rh(s) -1.43 0.93 0.16; Rh(s) -2.71 3.10 -0.25; Rh(s) -1.33 -3.96 -0.24; H(l) -0.01 4.52 2.20; H(l) -3.88 -0.89 2.16; H(l) 2.53 -3.00 2.13"}}, "notes": ["RhH(PF3)4* is bound differently on the clean face (Rh to 3 Rh; P to 1 Rh (×3); H to 3 Rh), so the two faces' values are of unlike states.", "Where a top lies below the reactants or the products, the barrier is only the rise to the higher of those.", "In RPBE the reactant lies above the free molecule at this structure, so barriers and rates from that state mean little there."], "doubts": ["The barrier to getting through the layer from the gas has no estimate here, and may be what limits this step.", "Some of these results are doubtful; see the notes after them."], "notes_on_the_results": {"doubts": ["In rev-vdW-DF2 2 of 5 starts of RhH(PF3)4* didn't stay as they were. The lowest of those became RhH(PF3)3* + PF3*, 0.70 eV below the given state, which may be short-lived."]}, "run_times": ["a search for a fragment's layers with the learned potential PET-MAD (162 atoms): 2,649 s on 16 vCPUs (AMD EPYC).", "anneals by molecular dynamics, and relaxations with a learned potential, and not DFT (118 atoms): 111 s on one shared H100.", "relaxations with a learned potential, and not DFT (118 atoms): 1 s on one shared H100.", "rev-vdW-DF2 relaxation of a slab in our DFT code, 4 runs (118 atoms): 83 to 121 s each on 16 vCPUs (AMD EPYC).", "rev-vdW-DF2 single point on a slab in our DFT code, with a search for lower electronic states, 4 runs (118 to 136 atoms): 56 to 1,579 s each on 16 vCPUs (AMD EPYC, Intel Xeon).", "a search for a fragment's poses with the learned potential PET-MAD (118 atoms): 1,886 s on 16 vCPUs (AMD EPYC).", "a search for a step's saddles with the learned potential PET-MAD, 2 runs (118 to 136 atoms): 1,172 to 1,923 s each on 16 vCPUs (AMD EPYC).", "a search for a fragment's poses among spectators with the learned potential PET-MAD (136 atoms): 1,863 s on 16 vCPUs (AMD EPYC).", "rev-vdW-DF2 search for a saddle and its ends in our DFT code, with the learned potential PET-MAD choosing the steps (136 atoms): 1,363 s on 16 vCPUs (AMD EPYC).", "r²SCAN+rVV10 single point on a slab in our DFT code, with a search for lower electronic states, 2 runs (118 to 136 atoms): 341 to 370 s each on 16 vCPUs (AMD EPYC).", "optB88-vdW single point on a slab in our DFT code, with a search for lower electronic states, 2 runs (118 to 136 atoms): 131 to 420 s each on 16 vCPUs (AMD EPYC, Intel Xeon).", "RPBE single point on a slab in our DFT code, with a search for lower electronic states, 2 runs (118 to 136 atoms): 106 to 194 s each on 16 vCPUs (AMD EPYC, Intel Xeon).", "rev-vdW-DF2 force constants of an adsorbate by finite differences in our DFT code, 3 runs (136 atoms): 1,379 to 1,752 s each on 16 vCPUs (AMD EPYC, Intel Xeon)."]}